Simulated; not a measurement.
{"formula": "AgIrO3", "space_group": "P-1", "property": "band gap", "method": {"name": "HSE06, without phonons or spin–orbit coupling", "program": "dft", "known_error": "In our one test on a magnet of a 4d or 5d metal HSE06's gap was about 2 eV wider than the measured one, and in 44 magnetic insulators of 3d metals it missed by 0.7 eV on average."}, "notes": ["Whether the gap is direct is judged in the zone of the magnetic cell, which is twice as large as the crystal's primitive cell and folds its bands.", "HSE06 with spin–orbit coupling isn't set up here for magnets.", "Spin–orbit coupling, which is left out, may change this gap.", "An atomic sphere holds only a third to three quarters of a 4d or 5d ion's spin.", "The remaining notes are on the crystal's structure and ground state.", "Without a U, r²SCAN can turn an insulating oxide or halide with moments into a metal.", "The magnetic orders were compared without spin–orbit coupling, which is strong on Ir, and can change which is lowest.", "r²SCAN can give a metal moments that are too large, or that the real one lacks, and can choose the wrong order."], "caution": "Some of these results are doubtful; see the notes after them.", "values": {"band_gap_eV": 0.7, "gap_type": "indirect", "least_direct_gap_eV": 0.87, "band_gap_with_spin_orbit_eV": null, "sizes_of_the_largest_moments_within_atomic_spheres_μB": {"Ir": 0.74, "O": 0.31}}, "structure": {"cell": {"a": 5.251, "b": 5.307, "c": 6.027, "alpha": 100.2, "beta": 105.23, "gamma": 119.14}, "sites": [["Ag", "2i", 0.2271, 0.1896, 0.3983], ["Ir", "2i", 0.3321, 0.6701, 0.9979], ["O", "2i", 0.1004, 0.458, 0.1876], ["O", "2i", 0.2759, 0.288, 0.8011], ["O", "2i", 0.4846, 0.0902, 0.1971]], "relaxed_in": "r²SCAN", "starting_structure": "a calculated one from the Open Quantum Materials Database"}, "ground_state": {"method": "r²SCAN", "program": "dft", "energy_above_hull_meV_per_atom": 57, "band_gap_eV": 0.0, "band_gap_with_spin_orbit_eV": 0.0, "magnetic_order": "antiferromagnetic"}, "notes_on_the_results": {"notes": ["HSE06 can hold up moments and open a false gap in a compound of a 4d or 5d metal that is really a metal, as many ruthenates and molybdates are.", "The structure was relaxed as a metal's, since r²SCAN leaves it no gap.", "The remaining notes are on the crystal's structure and ground state.", "The crystal's relaxation began in space group R-3 with 10 atoms in the primitive cell, and didn't keep that symmetry.", "Spin–orbit coupling takes the ground state's density of states at the Fermi level from 0.25 to 0.38 per eV per atom.", "Spin–orbit coupling takes the ground state's largest spin moment from 0.57 to 0.32 μB."]}, "run_times": {"this_property": ["HSE06 single point with band energies, 4 runs (20 atoms, 75 k-points, spin-polarised): from 80 s (bands at 12 k-points) to 3.1 min (bands at 15 k-points) on 32 vCPUs (Intel Xeon), summing to 8.4 min.", "PBEsol+U single point, 6 runs (20 atoms, 12 k-points, spin-polarised): 8 to 16 s each on 4 vCPUs (Intel Xeon), summing to 79 s.", "PBEsol+U search for the lowest filling of the orbitals (20 atoms, 12 k-points, spin-polarised, light settings): 99 s on 4 vCPUs (Intel Xeon).", "Together these used 4.7 vCPU-hours."]}}